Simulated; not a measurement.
{"formula": "ScBC", "space_group": "Immm", "property": "Bader charges", "method": {"name": "r²SCAN, with Bader's analysis of the density", "program": "our DFT code", "known_error": "In our tests on over 100 crystals, our DFT code's and VASP's mean charges of an element differed by 0.01 e in the median, and by about 0.3 e at most, in perchlorates, where our DFT code's match a calculation with all the electrons."}, "notes": ["A Bader charge is not an oxidation state: in a salt it's usually smaller, and in an alloy it also counts how the atoms share the space.", "Our own script averages the atoms' charges, and gives any maximum of the density on a bond between two like atoms of a non-metal or metalloid to those atoms.", "Electrons between the atoms, as in an electride, count as an atom's unless the density has a maximum there."], "caution": "The crystal's structure or ground state is in some doubt; see the notes after the results.", "values": {"mean_charges_e": {"Sc": 1.36, "B": 0.36, "C": -1.71}, "mean_basin_volumes_Å3": {"Sc": 9.6, "B": 6.7, "C": 10.8}}, "structure": {"cell": {"a": 2.91, "b": 5.058, "c": 7.344}, "sites": [["Sc", "4i", 0, 0, 0.252], ["B", "4g", 0, 0.3238, 0], ["C", "4h", 0, 0.3432, 0.5]], "relaxed_in": "r²SCAN", "starting_structure": "a calculated one from the Alexandria database"}, "ground_state": {"method": "r²SCAN", "program": "our DFT code", "energy_above_hull_meV_per_atom": 123, "magnetic_order": "none"}, "notes_on_the_results": {"notes": ["The remaining notes are on the crystal's structure and ground state.", "Another structure of this formula, one from the Materials Project in space group P6_3/mmc, lies 78 meV per atom below the crystal."]}, "run_times": {"this_property": ["Our DFT code, r²SCAN single point with Bader charges (6 atoms, 1,728 k-points): 22 s on 4 vCPUs (Intel Xeon)."]}}